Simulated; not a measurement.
{"formula": "ZnFeF4", "space_group": "Cmmm", "property": "refractive index and optical absorption", "method": {"name": "r²SCAN+U by independent particles, moved to HSE06's gap, without excitons, local fields, phonons or spin–orbit coupling", "program": "dft", "known_error": "We have no test on magnets, and in our tests on 54 other crystals with direct gaps over 1.2 eV, it missed the refractive index measured below the gap by 3% on average."}, "notes": ["In a magnet one shift for all transitions is crude, and those within an ion's own shell, which colour many such crystals, are missing.", "The onsets share the error of HSE06's gap. In our tests on 44 magnetic insulators of 3d metals, HSE06 missed the measured gap, mostly an edge of absorption, by 0.7 eV on average, and was usually too wide.", "The remaining notes are on the crystal's structure and ground state.", "In our tests on five chlorides and bromides, the gap in r²SCAN with a U was up to 1.5 eV too narrow. We have tested no fluoride, whose gap may be several eV too narrow.", "r²SCAN+U can choose the wrong magnetic order, or give one to a crystal that really has none."], "caution": "Some of these results are doubtful; see the notes after them.", "structure": {"cell": {"a": 6.653, "b": 6.655, "c": 3.219}, "sites": [["Zn", "2a", 0, 0, 0], ["Fe", "2c", 0.5, 0, 0.5], ["F", "4g", 0.2972, 0, 0], ["F", "4j", 0, 0.1962, 0.5]], "relaxed_in": "r²SCAN+U (U = 2.5 eV on Fe)", "starting_structure": "a calculated one from the Alexandria database"}, "values": {"refractive_index_at_long_wavelengths": 1.54, "electronic_permittivity": 2.36, "refractive_index_at_589_nm": 1.55, "refractive_index_at_589_nm_by_polarisation": {"along a": 1.55, "along b": 1.54, "along c": 1.56}, "birefringence_at_long_wavelengths": 0.024, "birefringence_at_589_nm": 0.025, "abbe_number": 63, "onset_of_direct_absorption_at_1_per_μm_eV": 4.85, "onset_above_band_gap_eV": 2.0, "onset_of_direct_absorption_at_10_per_μm_eV": 7.18, "direct_absorption_at_589_nm_per_μm": 0, "efficiency_of_an_ideal_solar_cell_0.5_μm_thick_by_direct_absorption_percent": 0.0}, "ground_state": {"method": "r²SCAN+U", "program": "dft", "energy_above_hull_meV_per_atom": 7, "magnetic_order": "antiferromagnetic"}, "notes_on_the_results": {"notes": ["Every transition is moved up by 0.72 eV, which makes the least direct gap 3.19 eV, as in HSE06. The band gap in HSE06 is 2.84 eV, and without phonons nothing is absorbed between the two.", "The transition across r²SCAN+U's least direct gap is forbidden or nearly so: its Kane energy 2|p|²/m is under 0.01 eV. No transition at that point up to 3.0 eV higher has a mean Kane energy of 1 eV.", "Direct absorption that is under 1 per μm, but can still matter in a thick piece, begins at the least direct gap of 3.19 eV.", "Some polarisation reaches 1 per μm at 4.76 eV, but from 5.14 to 5.59 eV none does, and only at 6.09 eV do they all. By axis, it is first reached at 6.09 eV along a, 5.80 eV along b and 4.76 eV along c. In between, the strongest absorption falls back to 0.49 per μm, at 5.18 eV.", "Up to 10 eV, the mean ε₂, smoothed, has peaks of 1.6 at 8.9 eV and 1.5 at 9.5 eV.", "Sunlight (AM1.5G) offers 2.8 mA/cm² above the band gap of 2.84 eV, of which a film 500 nm thick on a mirror, with no reflection at its front, absorbs 0.0 by direct transitions. With only the radiative loss of a perfect absorber with that gap, a film's efficiency would be 0.0%. With so indirect a gap a real film also absorbs with a phonon's help, as silicon does, and could be far more efficient.", "A weaker band lies below the main absorption, and the onset at 1 per μm may be either's."]}, "run_times": {"this_property": ["HSE06 single point with band energies (12 atoms, 72 k-points, bands at 4 k-points, spin-polarised): 29 s on 16 vCPUs (Intel Xeon).", "r²SCAN+U single point with independent-particle optics, 2 runs (12 atoms, 256 k-points, spin-polarised): 45 s (1 k-point for the optics, 27 empty bands) and 13 min (43 empty bands) on 4 vCPUs (AMD EPYC).", "Together these used 61 vCPU-minutes."]}}